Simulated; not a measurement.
{"formula": "Fe4(PO4)3", "space_group": "Cc", "property": "refractive index and optical absorption", "method": {"name": "r²SCAN+U by independent particles, moved to HSE06's gap, without excitons, local fields, phonons or spin–orbit coupling", "program": "dft", "known_error": "We have no test on magnets, and in our tests on 54 other crystals with direct gaps over 1.2 eV, it missed the refractive index measured below the gap by 3% on average."}, "notes": ["In a magnet one shift for all transitions is crude, and those within an ion's own shell, which colour many such crystals, are missing.", "The onsets share the error of HSE06's gap. In our tests on 44 magnetic insulators of 3d metals, HSE06 missed the measured gap, mostly an edge of absorption, by 0.7 eV on average, and was usually too wide.", "The remaining notes are on the crystal's structure and ground state.", "In our tests on oxides, the gap in r²SCAN with a U missed measured ones by 0.5 eV on average, and was about as often too wide as too narrow.", "r²SCAN+U can choose the wrong magnetic order, or give one to a crystal that really has none."], "caution": "Some of these results are doubtful; see the notes after them.", "values": {"refractive_index_at_long_wavelengths": 1.83, "electronic_permittivity": 3.35, "refractive_index_at_589_nm": 1.83, "refractive_index_at_589_nm_by_polarisation": {"at 13° from a": 1.79, "at 38° from c": 1.82, "along b": 1.89}, "birefringence_at_long_wavelengths": 0.089, "birefringence_at_589_nm": 0.107, "abbe_number": null, "onset_of_direct_absorption_at_1_per_μm_eV": 1.31, "onset_above_band_gap_eV": 0.0, "onset_of_direct_absorption_at_10_per_μm_eV": 3.84, "direct_absorption_at_589_nm_per_μm": 0.12, "efficiency_of_an_ideal_solar_cell_0.5_μm_thick_by_direct_absorption_percent": 16.3}, "structure": {"cell": {"a": 12.088, "b": 12.665, "c": 6.497, "beta": 115.03}, "sites": [["Fe", "4a", 0, 0.0037, 0], ["Fe", "4a", 0.0038, 0.2553, 0.0102], ["Fe", "4a", 0.2171, 0.3543, 0.8828], ["Fe", "4a", 0.2919, 0.154, 0.6472], ["P", "4a", 0.0076, 0.2101, 0.513], ["P", "4a", 0.2447, 0.3811, 0.3954], ["P", "4a", 0.2676, 0.1078, 0.135], ["O", "4a", 0.0491, 0.2756, 0.7284], ["O", "4a", 0.1074, 0.1303, 0.5141], ["O", "4a", 0.1293, 0.1074, 0.0755], ["O", "4a", 0.1655, 0.3357, 0.1585], ["O", "4a", 0.21, 0.4916, 0.4278], ["O", "4a", 0.2341, 0.3072, 0.5765], ["O", "4a", 0.2877, 0.1741, 0.9546], ["O", "4a", 0.3143, 0.0045, 0.6451], ["O", "4a", 0.3351, 0.161, 0.3703], ["O", "4a", 0.3821, 0.3792, 0.4329], ["O", "4a", 0.409, 0.3716, 1.0014], ["O", "4a", 0.4642, 0.2193, 0.8009]], "relaxed_in": "r²SCAN+U (U = 2.5 eV on Fe)", "starting_structure": "a calculated one from the Materials Project"}, "ground_state": {"method": "r²SCAN+U", "program": "dft", "energy_above_hull_meV_per_atom": 16, "magnetic_order": "antiferromagnetic"}, "notes_on_the_results": {"notes": ["Every transition is moved up by 0.53 eV, which makes the least direct gap 1.31 eV, as in HSE06. That is also its band gap.", "The transition across r²SCAN+U's least direct gap is forbidden or nearly so: its Kane energy 2|p|²/m is under 0.01 eV. No transition at that point up to 3.0 eV higher has a mean Kane energy of 1 eV.", "The polarisations' onsets lie close together: their spread, from where one reaches 1 per μm to where all do, is 0.03 eV.", "Up to 8 eV, the mean ε₂, smoothed by 0.1 eV, has peaks of 0.55 at 1.4 eV, 0.46 at 3.1 eV, 1.1 at 4.0 eV and 2.2 at 6.2 eV.", "Light of 589 nm lies above the direct gap, so the index there is the real part of a complex one, which we haven't tested and which can change fast with the wavelength. The mean index rises by 0.0993 from 656 to 486 nm, for an Abbe number of 8.4, which doesn't count, since the crystal absorbs at or near those wavelengths.", "Sunlight (AM1.5G) offers 35.6 mA/cm² above the band gap of 1.31 eV, of which a film 500 nm thick on a mirror, with no reflection at its front, absorbs 17.7. With only the radiative loss of a perfect absorber with that gap, a film's efficiency would be 16.3%."]}, "run_times": {"this_property": ["HSE06 single point with band energies (76 atoms, 6 k-points, bands at 3 k-points, spin-polarised): 3.8 min on 32 vCPUs (AMD EPYC).", "r²SCAN+U single point with independent-particle optics (76 atoms, 48 k-points, 12-point k-mesh for the optics, 585 bands, k·p interpolation between the k-points, spin-polarised): 8.0 min on 16 vCPUs (AMD EPYC).", "r²SCAN+U single point with independent-particle optics (76 atoms, 48 k-points, 1 k-point for the optics, 173 empty bands, spin-polarised): 36 min on 16 vCPUs (AMD EPYC).", "Together these used 14 vCPU-hours."]}}